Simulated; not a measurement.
{"formula": "CoPt5Bi", "space_group": "P4/mmm", "property": "band gap", "method": {"name": "HSE06, without phonons or spin–orbit coupling", "program": "dft", "known_error": "In our tests HSE06 closed several narrow gaps, of up to 0.3 eV, and an optical one of 0.75 eV. A zero can also be false where the real crystal has a lower symmetry."}, "notes": ["The run keeps the crystal's symmetry, so it could miss a gap that needs orbitals or charges to order.", "The remaining notes are on the crystal's structure and ground state.", "r²SCAN puts the magnetic metals Cr, Fe and Co too low in energy beside many of their compounds, so one that has been made can seem unstable, most of all where that element is among its competing phases.", "r²SCAN can give a metal moments that are too large, or that the real one lacks, and can choose the wrong order."], "values": {"band_gap_eV": 0.0}, "structure": {"cell": {"a": 3.896, "c": 7.97}, "sites": [["Co", "1a", 0, 0, 0], ["Pt", "1c", 0.5, 0.5, 0], ["Pt", "4i", 0, 0.5, 0.2398], ["Bi", "1d", 0.5, 0.5, 0.5]], "relaxed_in": "r²SCAN", "starting_structure": "a calculated one from the Alexandria database"}, "ground_state": {"method": "r²SCAN", "program": "dft", "energy_above_hull_meV_per_atom": 67, "band_gap_eV": 0.0, "band_gap_with_spin_orbit_eV": 0.0, "magnetic_order": "antiferromagnetic"}, "run_times": {"this_property": ["HSE06 single point with band energies (14 atoms, 98 k-points, bands at 6 k-points, spin-polarised): 44 s on 16 vCPUs (AMD EPYC).", "HSE06 single point (14 atoms, 98 k-points, spin-polarised): 35 s on 16 vCPUs (AMD EPYC).", "Together these used 21 vCPU-minutes."]}}